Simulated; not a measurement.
{"formula": "MgAlCrO4", "space_group": "Imma", "property": "shifts of the vibrations at Γ with pressure", "method": {"name": "harmonic modes at Γ, from force constants by displacements in r²SCAN+U, in cells with 2% less and more volume, with the shape and atoms relaxed, in the same magnetic order", "program": "The DFT code, with our own scripts for the modes and their slopes", "known_error": "We haven't tested a magnet's slopes against measurement, but in 14 insulators without moments, half of 62 measured slopes, all under 10 cm⁻¹ per GPa, were met within 0.4."}, "notes": ["A Grüneisen parameter is −d ln ν/d ln V, and a slope is that times the frequency over the bulk modulus, both at zero pressure and 0 K.", "Polar modes are taken at their transverse frequencies.", "In our tests, two codes' Grüneisen parameters differed by up to 0.15 for lines above 170 cm⁻¹, and mostly by up to 0.4 for those from 90 to 150, and none under 90 was compared.", "The remaining notes are on the crystal's structure and ground state.", "In our tests on oxides, the gap in r²SCAN with a U missed measured ones by 0.5 eV on average, and was about as often too wide as too narrow.", "r²SCAN+U can choose the wrong magnetic order, or give one to a crystal that really has none."], "values": {"highest_mode_slope_cm-1_per_GPa": 4.4, "highest_mode_gruneisen_parameter": 1.17, "least_gruneisen_parameter_of_modes_from_50_cm-1": -0.05, "modes": [{"frequency_cm-1": 224, "symmetry": "B2u", "allowed_in": "infrared", "gruneisen_parameter": -0.05, "slope_cm-1_per_GPa": -0.1, "kinetic_energy_and_motion": "Cr 66%, O 20%"}, {"frequency_cm-1": 231, "symmetry": "Au", "allowed_in": "neither Raman nor infrared", "gruneisen_parameter": 0.0, "slope_cm-1_per_GPa": 0.0, "kinetic_energy_and_motion": "Cr 57%, O 22%, Al 21%"}, {"frequency_cm-1": 245, "symmetry": "B3u", "allowed_in": "infrared", "gruneisen_parameter": -0.04, "slope_cm-1_per_GPa": -0.1, "kinetic_energy_and_motion": "Al 52%, Cr 24%, O 23%"}, {"frequency_cm-1": 264, "symmetry": "B1u", "allowed_in": "infrared", "gruneisen_parameter": -0.04, "slope_cm-1_per_GPa": -0.1, "kinetic_energy_and_motion": "Cr 36%, Mg 33%, O 22%"}, {"frequency_cm-1": 269, "symmetry": "B2u", "allowed_in": "infrared", "gruneisen_parameter": 0.33, "slope_cm-1_per_GPa": 0.5, "kinetic_energy_and_motion": "Mg 46%, Cr 34%, O 19%"}, {"frequency_cm-1": 290, "symmetry": "B3g", "allowed_in": "Raman", "gruneisen_parameter": 0.8, "slope_cm-1_per_GPa": 1.2, "kinetic_energy_and_motion": "Mg 66%, O 34%"}, {"frequency_cm-1": 295, "symmetry": "B3u", "allowed_in": "infrared", "gruneisen_parameter": 0.23, "slope_cm-1_per_GPa": 0.3, "kinetic_energy_and_motion": "Mg 51%, Al 27%, O 22%"}, {"frequency_cm-1": 304, "symmetry": "B2g", "allowed_in": "Raman", "gruneisen_parameter": 0.87, "slope_cm-1_per_GPa": 1.4, "kinetic_energy_and_motion": "Mg 66%, O 34%"}, {"frequency_cm-1": 313, "symmetry": "Ag", "allowed_in": "Raman", "gruneisen_parameter": 0.98, "slope_cm-1_per_GPa": 1.6, "kinetic_energy_and_motion": "Mg 72%, O 28%"}, {"frequency_cm-1": 341, "symmetry": "B1g", "allowed_in": "Raman", "gruneisen_parameter": 1.58, "slope_cm-1_per_GPa": 2.8, "kinetic_energy_and_motion": "O 100%; stretches Al–O"}, {"frequency_cm-1": 341, "symmetry": "B1u", "allowed_in": "infrared", "gruneisen_parameter": 0.94, "slope_cm-1_per_GPa": 1.7, "kinetic_energy_and_motion": "Cr 58%, Al 29%"}, {"frequency_cm-1": 355, "symmetry": "Au", "allowed_in": "neither Raman nor infrared", "gruneisen_parameter": 1.47, "slope_cm-1_per_GPa": 2.7, "kinetic_energy_and_motion": "Al 74%, Cr 26%"}, {"frequency_cm-1": 387, "symmetry": "B2g", "allowed_in": "Raman", "gruneisen_parameter": 1.52, "slope_cm-1_per_GPa": 3.0, "kinetic_energy_and_motion": "O 88%"}, {"frequency_cm-1": 412, "symmetry": "B3g", "allowed_in": "Raman", "gruneisen_parameter": 1.4, "slope_cm-1_per_GPa": 3.0, "kinetic_energy_and_motion": "O 93%"}, {"frequency_cm-1": 434, "symmetry": "Ag", "allowed_in": "Raman", "gruneisen_parameter": 1.22, "slope_cm-1_per_GPa": 2.8, "kinetic_energy_and_motion": "O 97%"}, {"frequency_cm-1": 446, "symmetry": "B2u", "allowed_in": "infrared", "gruneisen_parameter": 1.81, "slope_cm-1_per_GPa": 4.2, "kinetic_energy_and_motion": "O 71%, Cr 15%; stretches Al–O"}, {"frequency_cm-1": 447, "symmetry": "B3u", "allowed_in": "infrared", "gruneisen_parameter": 2.08, "slope_cm-1_per_GPa": 4.8, "kinetic_energy_and_motion": "O 63%, Al 36%; stretches Al–O"}, {"frequency_cm-1": 456, "symmetry": "B1u", "allowed_in": "infrared", "gruneisen_parameter": 1.65, "slope_cm-1_per_GPa": 3.9, "kinetic_energy_and_motion": "Mg 27%, Cr 27%, O 23%"}, {"frequency_cm-1": 457, "symmetry": "Au", "allowed_in": "neither Raman nor infrared", "gruneisen_parameter": 1.73, "slope_cm-1_per_GPa": 4.1, "kinetic_energy_and_motion": "O 78%, Cr 17%"}, {"frequency_cm-1": 465, "symmetry": "B1g", "allowed_in": "Raman", "gruneisen_parameter": 1.08, "slope_cm-1_per_GPa": 2.6, "kinetic_energy_and_motion": "O 100%"}, {"frequency_cm-1": 474, "symmetry": "B2u", "allowed_in": "infrared", "gruneisen_parameter": 1.55, "slope_cm-1_per_GPa": 3.8, "kinetic_energy_and_motion": "O 38%, Cr 32%, Mg 15%"}, {"frequency_cm-1": 480, "symmetry": "B3u", "allowed_in": "infrared", "gruneisen_parameter": 1.41, "slope_cm-1_per_GPa": 3.5, "kinetic_energy_and_motion": "Al 58%, Mg 19%, O 19%; stretches Al–O"}, {"frequency_cm-1": 491, "symmetry": "B1u", "allowed_in": "infrared", "gruneisen_parameter": 1.5, "slope_cm-1_per_GPa": 3.8, "kinetic_energy_and_motion": "O 52%, Al 37%; stretches Al–O"}, {"frequency_cm-1": 513, "symmetry": "B3u", "allowed_in": "infrared", "gruneisen_parameter": 1.31, "slope_cm-1_per_GPa": 3.5, "kinetic_energy_and_motion": "O 60%, Cr 30%"}, {"frequency_cm-1": 516, "symmetry": "B2u", "allowed_in": "infrared", "gruneisen_parameter": 1.33, "slope_cm-1_per_GPa": 3.5, "kinetic_energy_and_motion": "O 48%, Mg 21%, Al 19%"}, {"frequency_cm-1": 537, "symmetry": "B3g", "allowed_in": "Raman", "gruneisen_parameter": 1.74, "slope_cm-1_per_GPa": 4.8, "kinetic_energy_and_motion": "O 76%, Mg 24%; stretches Mg–O"}, {"frequency_cm-1": 547, "symmetry": "Au", "allowed_in": "neither Raman nor infrared", "gruneisen_parameter": 1.04, "slope_cm-1_per_GPa": 3.0, "kinetic_energy_and_motion": "O 100%"}, {"frequency_cm-1": 559, "symmetry": "B2g", "allowed_in": "Raman", "gruneisen_parameter": 1.22, "slope_cm-1_per_GPa": 3.5, "kinetic_energy_and_motion": "O 87%"}, {"frequency_cm-1": 559, "symmetry": "Ag", "allowed_in": "Raman", "gruneisen_parameter": 1.58, "slope_cm-1_per_GPa": 4.6, "kinetic_energy_and_motion": "O 80%, Mg 20%; stretches Mg–O"}, {"frequency_cm-1": 561, "symmetry": "B1u", "allowed_in": "infrared", "gruneisen_parameter": 1.12, "slope_cm-1_per_GPa": 3.2, "kinetic_energy_and_motion": "O 60%, Al 23%"}, {"frequency_cm-1": 591, "symmetry": "B1u", "allowed_in": "infrared", "gruneisen_parameter": 1.0, "slope_cm-1_per_GPa": 3.1, "kinetic_energy_and_motion": "Al 47%, O 34%, Cr 15%"}, {"frequency_cm-1": 632, "symmetry": "B2u", "allowed_in": "infrared", "gruneisen_parameter": 1.58, "slope_cm-1_per_GPa": 5.2, "kinetic_energy_and_motion": "O 66%, Al 23%; stretches Al–O and Mg–O"}, {"frequency_cm-1": 638, "symmetry": "Ag", "allowed_in": "Raman", "gruneisen_parameter": 1.36, "slope_cm-1_per_GPa": 4.5, "kinetic_energy_and_motion": "O 95%"}, {"frequency_cm-1": 638, "symmetry": "B2g", "allowed_in": "Raman", "gruneisen_parameter": 1.48, "slope_cm-1_per_GPa": 4.9, "kinetic_energy_and_motion": "O 92%; stretches Mg–O"}, {"frequency_cm-1": 643, "symmetry": "B3g", "allowed_in": "Raman", "gruneisen_parameter": 1.26, "slope_cm-1_per_GPa": 4.2, "kinetic_energy_and_motion": "O 97%"}, {"frequency_cm-1": 648, "symmetry": "B1u", "allowed_in": "infrared", "gruneisen_parameter": 1.55, "slope_cm-1_per_GPa": 5.2, "kinetic_energy_and_motion": "O 71%, Al 15%; stretches Mg–O and Al–O"}, {"frequency_cm-1": 662, "symmetry": "B3u", "allowed_in": "infrared", "gruneisen_parameter": 1.55, "slope_cm-1_per_GPa": 5.3, "kinetic_energy_and_motion": "O 75%; stretches Mg–O and Al–O"}, {"frequency_cm-1": 686, "symmetry": "B1u", "allowed_in": "infrared", "gruneisen_parameter": 1.29, "slope_cm-1_per_GPa": 4.6, "kinetic_energy_and_motion": "O 98%; stretches Mg–O and Al–O"}, {"frequency_cm-1": 721, "symmetry": "Ag", "allowed_in": "Raman", "gruneisen_parameter": 1.17, "slope_cm-1_per_GPa": 4.4, "kinetic_energy_and_motion": "O 100%; stretches Mg–O"}], "bulk_modulus_GPa": 193, "percent_change_of_axes_for_1_percent_of_volume": {"a": 0.36, "b": 0.37, "c": 0.27}}, "structure": {"cell": {"a": 5.765, "b": 5.825, "c": 8.265}, "sites": [["Mg", "4e", 0, 0.25, 0.6254], ["Al", "4c", 0.25, 0.25, 0.25], ["Cr", "4a", 0, 0, 0], ["O", "8h", 0, 0.0296, 0.2412], ["O", "8i", 0.2331, 0.25, 0.0198]], "relaxed_in": "r²SCAN+U (U = 1 eV on Cr)", "starting_structure": "a calculated one, made by putting other elements into a structure from the Materials Project or the Crystallography Open Database and relaxing it with the learned potential PET-OMat"}, "ground_state": {"method": "r²SCAN+U", "program": "dft", "energy_above_hull_meV_per_atom": 2, "magnetic_order": "antiferromagnetic"}, "notes_on_the_results": {"notes": ["A separate calculation of its harmonic spectrum, by frozen waves, found no imaginary mode at its own wavevectors."]}, "run_times": {"this_property": ["r²SCAN+U relaxation in a fixed cell, 6 runs (28 atoms, 150 k-points, spin-polarised): from 17 s (1 step) to 44 s (4 steps) on 16 vCPUs (AMD EPYC), summing to 2.9 min.", "r²SCAN+U finite-difference Γ-point phonons with their ground state, 3 runs (28 atoms, 36 k-points, spin-polarised): 3.4 to 4.0 min each on 16 vCPUs (Intel Xeon), summing to 11 min.", "Together these used 3.7 vCPU-hours."]}}